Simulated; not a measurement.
{"film": "amorphous sp²-bonded BN", "gas": "Kr", "method": "Plane-wave PAW DFT in VASP 6.6.1, at Γ, in fixed periodic cells with one neutral molecule or atom of the gas. The learned potential PET-MAD-S 1.6, with D3, proposed the sites and paths, and chose the optimiser's steps. Any structure here was then relaxed on r²SCAN+rVV10's own forces, with a cutoff of 400 eV and VASP's standard PAW datasets for most non-metals. Those settings also gave the vibrations, and leave multiple bonds such as N₂'s about 1% too long. Energies are single points at those structures, with more accurate datasets and a cutoff of 600 eV, in r²SCAN+rVV10, rev-vdW-DF2, PBE0-D3(BJ) and r²SCAN. The last lacks long-range dispersion, and any of them may prefer another site or path than the first's. Spin is assumed to be absent. Energies have no zero-point or thermal term, unless they say so.", "cells": "The film is modelled by 5 periodic cells, with no surface, which were chosen from 12 for a low energy and a wide gap. Each was built from chosen groups, with no dangling bond, by Wooten, Winer and Weaire's bond switching on our own rough springs, at a chosen 2.1 g/cm³, so its chemistry is assumed, and a deposited film has more defects. The learned potential PET-MAD-S 1.6 then relaxed each, with or without a brief anneal, and kept whichever of 20 or more local disturbances lowered it, and r²SCAN+rVV10 relaxed it to zero stress. This case tried 5 of them, with their atoms relaxed again in VASP.", "check_against_measurements": "This case has no verdict of its own. r²SCAN+rVV10's medians, with zero-point energy, were compared with measurements by marks that were set beforehand. Plain, melt-quenched amorphous SiO₂ passes, against silica glass. For He, Ne, H₂, O₂, Ar and N₂ the barriers to diffusion are off by 0.11 eV (14%) on average, and the permeabilities, at 200 to 1,000 °C, by a factor of 5. With Kr too, the permeabilities' activation energies are off by 0.16 eV (19%). Ar's barriers are too high, and O₂'s and N₂'s too low. SiO₂ of ordinary density that was built by bond switching is too open: its permeabilities are about 30 times too high, and their activation energies just miss their mark of 25%. A looser set of four barriers to diffusion, whose real films may differ from these cells, is off by 44%, and misses its mark of 35%. He's in amorphous ZrSiO₄ is within 1%, and water's is too low by under 10% in SiO₂ and by about a quarter in porous SiCOH, but H₂'s in hydrogenated carbon is six times too high. Against membranes that probably have pores or defects, with no mark, the activation energies of He and H₂ in SiC:H are six to eight times too high, and in the most methylated SiCOH, He's is about 20% too high and CO₂'s a third of the measured one. So a deposited film may pass a gas far more easily than these cells do.", "known_errors": "These are of the barrier to permeation in r²SCAN+rVV10, with percentages of the values' mean size. A case's cells scatter by 0.42 eV (37%) on average, as a standard deviation, so a median of five is itself rough. In cells of 22 films, nearly all of light elements, eight k-points or single points in a second code (our DFT code) each moved it by under 0.01 eV (under 1%) on average. Relaxing at the final settings moved it by 0.02 eV (1%), mostly through one cell that fell by a fifth. In the learned potential, eight copies of the cell with one molecule lowered it by 0.04 eV (3%) on average, and by up to 0.12 eV, in the 20 that converged. A harder search from another seed gave the same value, to 0.03 eV, in 24 of 28 cells, a lower one in two, a higher one in one, and no path in one. ", "film_alone": {"atoms_in_a_cell": {"B": 66, "N": 66}, "density_g_per_cm3": 2.12, "median_gap_at_Γ_eV": {"r²SCAN+rVV10": 2.46, "rev-vdW-DF2": 1.95, "PBE0-D3(BJ)": 4.1, "r²SCAN": 2.49}}, "definitions": "A cell's path is the lowest that was found on which the gas can go on without end, in any one direction, through the periodic film. A window is a narrow place between two voids, and a top is a maximum of the energy along a path. The barrier to permeation is the highest top's energy minus the free gas's, and is negative where the whole path lies below that. The barrier to diffusion is that top's energy minus the cell's lowest site's, for a gas that has come to equilibrium among the sites. The gas has to stay whole, with no new covalent bond, though it may bind to a metal's ion, and H₂O, NH₃, HF and H₂ to any cation. Nothing here includes pinholes, cracks, grain boundaries, pores wider than a cell or transport after a reaction, any of which can carry far more in a real film. The potential searched the windows, dropping any hop in which the gas reacts, and it alone shows that a path joins up. DFT converged those of its tops that could be the highest, and their rivals, and then relaxed to both sides of the highest. A ring is a loop of the film's bonds at that top. The gas is followed in straight lines from the top to the minima on both sides, and may cross the smallest ring well before or after the top, which counts only if that ring is still whole. A larger ring is also named if one was found around the gas at the top. A top's lowest vibration is taken for the one along the path, and is left out. The gas's vibrations are harmonic, with the film held. One whose force constant is negative or under 0.05 eV/Å² is listed as soft, and is raised to that wherever it's used. The film's strain energy is that of its atoms as they stand, with the gas taken away, minus the relaxed film's. Two of the film's atoms count as bonded up to 0.33 Å beyond their covalent radii's sum, but not a metal to a metal, Si or Ge, nor two cations that only share an edge. A bond is listed as broken or made only if their distance also changes by more than 0.5 Å.", "cells_with_a_value": 5, "median_barrier_to_permeation_eV": {"r²SCAN+rVV10": 4.69, "rev-vdW-DF2": 4.34, "PBE0-D3(BJ)": 4.63, "r²SCAN": 5.07}, "methods_with_dispersion_agree_on_that": {"on_the_sign": true, "spread_eV": 0.35, "as_a_percent_of_r²SCAN+rVV10's": 7}, "median_barrier_to_diffusion_eV": {"r²SCAN+rVV10": 4.96, "rev-vdW-DF2": 4.6, "PBE0-D3(BJ)": 4.83, "r²SCAN": 4.99}, "r²SCAN+rVV10's_medians_with_the_gas's_zero-point_energy_eV": {"permeation": 4.71, "diffusion": 4.97}, "rough_permeability": {"about": "By transition-state theory at each cell's highest top alone: (kT/h) × (q_top/q_gas) × exp(−E/kT) × L²/(3V) ÷ RT. E is the barrier to permeation with no zero-point energy, L the path's repeat and V the cell's volume. q_top is the partition function of the gas's vibrations there, less the lowest, and q_gas the free ideal gas's in a unit volume, both from the bottoms of their wells. Every method takes r²SCAN+rVV10's vibrations. For a dilute gas, the flux through a film is this times the difference in pressure, divided by the thickness. It leaves out other paths and tops, tunnelling, the film's own motion and any change in the film on heating. It's therefore uncertain by a power of ten at best, and by many where the barrier is high, the film is cold or the cells differ.", "median_log10_of_mol_per_m_s_Pa": {"25 °C": {"r²SCAN+rVV10": -94.3, "rev-vdW-DF2": -88.3, "PBE0-D3(BJ)": -93.2, "r²SCAN": -100.7}, "200 °C": {"r²SCAN+rVV10": -64.8, "rev-vdW-DF2": -61.1, "PBE0-D3(BJ)": -64.2, "r²SCAN": -68.9}, "400 °C": {"r²SCAN+rVV10": -49.9, "rev-vdW-DF2": -47.3, "PBE0-D3(BJ)": -49.5, "r²SCAN": -52.7}}, "r²SCAN+rVV10's_in_each_cell": {"25 °C": [-94.3, -60.6, -124.1, -115.3, -49.8], "200 °C": [-64.8, -43.6, -83.7, -78.1, -36.7], "400 °C": [-49.9, -34.9, -63.2, -59.2, -30.0]}}, "by_cell": {"cell 1": {"search": "The potential tried 64 windows and relaxed 28 hops among 32 sites, in 21,916 force calls. The path repeats after 11.0 Å. DFT was run at 3 of its 9 tops, and at 2 of rival paths.", "highest_top": {"energy_above_the_free_gas_eV": {"r²SCAN+rVV10": 4.69, "rev-vdW-DF2": 4.34, "PBE0-D3(BJ)": 4.63, "r²SCAN": 5.07}, "r²SCAN+rVV10": {"it_is": "a converged saddle", "zero-point_energy_above_the_free_gas's_eV": 0.03, "gas's_wavenumbers_per_cm": [170, 260], "nearest_contacts_Å": "Kr···B 2.43, Kr···N 2.59, Kr···N 2.66, Kr···B 2.66, Kr···N 2.67, Kr···B 2.75", "gas's_Bader_charge": 0.01, "from_its_centre_to_the_untouched_film's_nearest_atom_Å": 1.55, "film's_largest_move_Å": "N 1.12", "film's_strain_energy_eV": 2.14, "film's_bonds_changed": {"made": {"B–N": 1}}, "film's_atoms_within_4_Å_of_that_centre": "B -1.27 2.05 -0.29; N 0.54 -2.42 0.72; N -0.65 2.37 1.02; B -0.91 1.33 2.12; N 0.43 -1.94 -1.79; B 0.03 -0.81 -2.62; N 0.81 0.47 -2.60; N 0.08 0.55 2.83; B -0.07 -2.81 -0.70; N -2.55 1.42 -0.14; B 0.69 2.75 0.96; B 1.98 -2.21 0.76; N -0.81 2.43 -1.72; B 1.85 -1.92 -1.57; B 1.41 1.15 2.67; B -0.18 1.61 -2.81; B 2.22 0.34 -2.42; N 1.34 3.14 -0.28; B -0.13 -2.84 1.94; N -2.31 1.10 2.33; B -3.13 1.09 1.14; N 3.14 1.61 0.26; N 2.50 -2.60 -0.52; N 1.42 2.57 2.28; B 0.00 -0.71 3.65; N 2.70 0.55 2.55; N 2.72 -1.05 -2.40; N -0.91 -0.71 -3.67; N -0.12 -2.16 3.27; N 2.97 -1.89 1.82"}}, "barrier_to_diffusion_eV": {"r²SCAN+rVV10": 4.96, "rev-vdW-DF2": 4.6, "PBE0-D3(BJ)": 4.83, "r²SCAN": 4.99}, "the_step_across_that_top_in_r²SCAN+rVV10": {"gas's_move_Å": 5.0, "film's_largest_move_Å": 0.8, "smallest_ring_found_that_the_gas_passes_through": "B₇N₇", "top_above_the_minima_on_its_two_sides,_at_the_relaxations'_settings_eV": [4.66, 0.84]}}, "cell 2": {"search": "The potential tried 71 windows and relaxed 6 hops among 20 sites, in 7,320 force calls. The path repeats after 11.0 Å. DFT was run at 2 of its 3 tops, and at 0 of rival paths.", "highest_top": {"energy_above_the_free_gas_eV": {"r²SCAN+rVV10": 2.72, "rev-vdW-DF2": 2.76, "PBE0-D3(BJ)": 2.62, "r²SCAN": 3.05}, "r²SCAN+rVV10": {"it_is": "a converged saddle", "zero-point_energy_above_the_free_gas's_eV": 0.02, "gas's_wavenumbers_per_cm": [100, 240], "nearest_contacts_Å": "Kr···B 2.48, Kr···N 2.53, Kr···N 2.74, Kr···N 2.82, Kr···B 2.94, Kr···B 2.96", "gas's_Bader_charge": 0.02, "from_its_centre_to_the_untouched_film's_nearest_atom_Å": 2.02, "film's_largest_move_Å": "N 0.51", "film's_strain_energy_eV": 1.17, "film's_bonds_changed": "none", "film's_atoms_within_4_Å_of_that_centre": "B -1.10 0.31 -2.21; N 0.36 -0.07 2.50; N -0.62 -1.09 -2.44; N -0.23 1.48 -2.39; B -0.90 0.52 2.75; B 0.83 -1.30 -2.52; B 0.45 -1.49 2.62; B -2.60 -1.62 0.04; B 0.99 2.82 0.68; N 1.67 1.96 1.70; B 1.42 0.95 2.64; N 1.65 -0.15 -2.67; N 0.19 -2.66 1.71; N 1.35 2.78 -0.74; B 0.22 2.74 -1.75; N -1.16 1.91 2.47; B 0.98 1.04 -3.10; N -2.20 -2.30 1.28; N -3.44 -0.44 -0.06; N -2.58 0.38 -2.33; B -1.58 -2.19 -2.24; N -2.51 -2.34 -1.22; B -1.10 -3.30 1.58; N 1.50 -2.58 -2.49; B -3.67 -0.06 -1.50; N -1.90 -0.29 3.48"}}, "barrier_to_diffusion_eV": {"r²SCAN+rVV10": 2.44, "rev-vdW-DF2": 2.44, "PBE0-D3(BJ)": 2.31, "r²SCAN": 2.4}, "the_step_across_that_top_in_r²SCAN+rVV10": {"gas's_move_Å": 5.5, "film's_largest_move_Å": 0.2, "smallest_ring_found_that_the_gas_passes_through": "B₈N₈", "top_above_the_minima_on_its_two_sides,_at_the_relaxations'_settings_eV": [1.29, 2.48]}}, "cell 3": {"search": "The potential tried 72 windows and relaxed 37 hops among 41 sites, in 17,818 force calls. The path repeats after 10.9 Å. DFT was run at 1 of its 4 tops, and at 0 of rival paths.", "highest_top": {"energy_above_the_free_gas_eV": {"r²SCAN+rVV10": 6.45, "rev-vdW-DF2": 6.19, "PBE0-D3(BJ)": 6.27, "r²SCAN": 6.81}, "r²SCAN+rVV10": {"it_is": "a converged saddle", "zero-point_energy_above_the_free_gas's_eV": 0.03, "gas's_wavenumbers_per_cm": [180, 310], "nearest_contacts_Å": "Kr···B 1.93, Kr···N 2.54, Kr···B 2.60, Kr···N 2.66, Kr···N 2.69, Kr···N 2.70", "gas's_Bader_charge": 0.02, "from_its_centre_to_the_untouched_film's_nearest_atom_Å": 0.92, "film's_largest_move_Å": "N 2.39", "film's_strain_energy_eV": 4.65, "part_of_that_which_stays_once_the_film_is_relaxed_without_the_gas_eV": 2.88, "film's_bonds_changed": {"broken": {"B–N": 3}, "made": {"B–N": 3}}, "film's_atoms_within_4_Å_of_that_centre": "B 0.19 -1.63 -1.00; N 1.03 2.16 0.85; B -0.06 1.88 1.79; N 0.82 -2.53 -0.12; N -0.14 0.68 2.60; N -0.15 2.24 -1.50; N -0.62 -1.60 -2.13; B -1.51 1.83 -1.38; B 0.44 -2.38 1.33; B 0.54 2.88 -0.41; B 1.11 -0.22 2.74; N -1.92 0.68 -2.20; N 1.29 -1.56 2.23; B -1.20 -0.42 -2.84; N -1.04 3.00 1.59; N -2.47 2.58 -0.55; B 2.37 2.46 1.18; N -0.69 -3.06 1.86; B -2.31 2.72 0.91; B -1.45 -2.81 -2.06; B 0.55 -3.68 -1.02; B 0.38 2.44 -3.02"}}, "barrier_to_diffusion_eV": {"r²SCAN+rVV10": 6.71, "rev-vdW-DF2": 6.43, "PBE0-D3(BJ)": 6.48, "r²SCAN": 6.73}, "the_step_across_that_top_in_r²SCAN+rVV10": {"gas's_move_Å": 5.8, "film's_largest_move_Å": 0.2, "smallest_ring_found_that_the_gas_passes_through": "B₇N₇", "top_above_the_minima_on_its_two_sides,_at_the_relaxations'_settings_eV": [3.72, 3.3]}}, "cell 4": {"search": "The potential tried 73 windows and relaxed 26 hops among 46 sites, in 18,732 force calls. The path repeats after 15.5 Å. DFT was run at 3 of its 9 tops, and at 1 of rival paths.", "highest_top": {"energy_above_the_free_gas_eV": {"r²SCAN+rVV10": 5.94, "rev-vdW-DF2": 5.69, "PBE0-D3(BJ)": 5.88, "r²SCAN": 6.31}, "r²SCAN+rVV10": {"it_is": "a converged saddle", "zero-point_energy_above_the_free_gas's_eV": 0.03, "gas's_wavenumbers_per_cm": [230, 280], "nearest_contacts_Å": "Kr···B 2.45, Kr···B 2.48, Kr···B 2.48, Kr···N 2.52, Kr···N 2.53, Kr···N 2.53", "gas's_Bader_charge": 0.01, "from_its_centre_to_the_untouched_film's_nearest_atom_Å": 1.77, "film's_largest_move_Å": "N 0.78", "film's_strain_energy_eV": 2.0, "film's_bonds_changed": "none", "film's_atoms_within_4_Å_of_that_centre": "B -0.59 1.53 1.83; B 0.97 -1.35 -1.84; B 1.84 -1.58 0.50; N 0.99 -2.23 -0.65; N -0.73 2.35 0.58; N -1.76 0.94 -1.56; N 0.75 1.08 2.37; N 1.24 -1.52 1.88; B -1.74 2.06 -0.54; N 0.05 -0.53 -2.73; B 0.83 -0.37 2.74; B -0.86 0.65 -2.70; B -2.78 -0.05 -1.25; B 0.12 -2.46 1.85; B -0.03 -3.19 -0.37; N 3.09 -1.00 0.07; N -1.22 -2.04 2.33; N -1.79 1.32 2.57; B 0.30 3.33 0.65; B -2.27 -2.47 -0.89; B -2.45 -1.84 1.63; N 2.35 -1.25 -2.33; N -2.73 -1.42 -1.80; B 1.73 2.11 2.32; N 0.08 -3.64 1.00; N -3.77 0.31 -0.28; N -1.19 -3.40 -1.29; N 1.38 3.27 1.56; B 3.35 -1.44 -1.32; N -3.33 -0.70 1.90; B -2.98 0.60 2.46; N -2.87 -2.66 0.48; N 0.04 -0.73 3.90"}}, "barrier_to_diffusion_eV": {"r²SCAN+rVV10": 6.37, "rev-vdW-DF2": 6.09, "PBE0-D3(BJ)": 6.25, "r²SCAN": 6.4}, "the_step_across_that_top_in_r²SCAN+rVV10": {"gas's_move_Å": 4.5, "film's_largest_move_Å": 0.6, "smallest_ring_found_that_the_gas_passes_through": "B₆N₆", "top_above_the_minima_on_its_two_sides,_at_the_relaxations'_settings_eV": [6.01, 1.19]}}, "cell 5": {"search": "The potential tried 71 windows and relaxed 17 hops among 23 sites, in 9,666 force calls. The path repeats after 11.2 Å. DFT was run at 2 of its 2 tops, and at 0 of rival paths.", "highest_top": {"energy_above_the_free_gas_eV": {"r²SCAN+rVV10": 2.08, "rev-vdW-DF2": 2.03, "PBE0-D3(BJ)": 1.99, "r²SCAN": 2.43}, "r²SCAN+rVV10": {"it_is": "a converged saddle", "zero-point_energy_above_the_free_gas's_eV": 0.02, "gas's_wavenumbers_per_cm": [110, 200], "nearest_contacts_Å": "Kr···N 2.60, Kr···N 2.75, Kr···N 2.93, Kr···N 2.95, Kr···B 3.06, Kr···B 3.13", "gas's_Bader_charge": 0.0, "from_its_centre_to_the_untouched_film's_nearest_atom_Å": 2.07, "film's_largest_move_Å": "N 0.53", "film's_strain_energy_eV": 1.07, "film's_bonds_changed": {"made": {"B–N": 1}}, "film's_atoms_within_4_Å_of_that_centre": "N 2.33 0.48 -1.05; N -2.31 -0.62 1.36; N -0.19 -0.73 2.83; N -1.46 0.82 -2.43; B -1.47 -1.26 2.38; B 1.93 0.76 -2.34; B -2.82 -1.38 0.27; B -2.66 0.64 -1.56; N -2.96 -0.77 -1.06; B -0.33 0.71 3.16; B 2.76 1.68 -0.45; B -2.50 0.56 2.06; N 2.30 -2.09 -1.07; N -1.53 1.40 2.62; B 3.04 -0.82 -1.24; N 1.06 1.88 -2.68; B -0.41 1.85 -2.95; B 0.99 -1.58 3.01; N 2.04 2.92 -0.55; B 2.48 -2.69 0.22; B -1.52 -0.20 -3.45; B 1.48 3.15 -1.87; B 0.54 -3.60 1.58; B -2.86 -1.81 -2.08; N -2.75 -2.83 0.53"}}, "barrier_to_diffusion_eV": {"r²SCAN+rVV10": 2.05, "rev-vdW-DF2": 1.95, "PBE0-D3(BJ)": 1.92, "r²SCAN": 2.06}, "the_step_across_that_top_in_r²SCAN+rVV10": {"gas's_move_Å": 5.9, "film's_largest_move_Å": 0.4, "smallest_ring_found_that_the_gas_passes_through": "B₈N₈", "larger_ring_found_around_the_gas_at_the_top": "B₉N₉", "top_above_the_minima_on_its_two_sides,_at_the_relaxations'_settings_eV": [1.81, 1.2]}}}, "run_times": ["r²SCAN+rVV10 relaxation and vibrations of the free gas, in VASP (1 atoms): 47 s on 16 vCPUs (AMD EPYC).", "single points in r²SCAN+rVV10, then rev-vdW-DF2, then r²SCAN, then PBE0-D3(BJ), in VASP, 16 runs (1 to 133 atoms): 177 to 1,982 s each on 16 vCPUs (AMD EPYC, Intel Xeon).", "r²SCAN+rVV10 relaxation of the film alone, in VASP, 15 runs (132 atoms): 158 to 523 s each on 16 vCPUs (AMD EPYC, Intel Xeon).", "the search for sites and paths with the learned potential PET-MAD-S 1.6, 5 runs (133 atoms): 2,332 to 5,976 s each on 16 vCPUs (AMD EPYC).", "r²SCAN+rVV10 relaxation of the gas at a site, in VASP, 14 runs (133 atoms): 155 to 506 s each on 16 vCPUs (AMD EPYC, Intel Xeon).", "r²SCAN+rVV10 search for the saddle at a top, in VASP, 14 runs (133 atoms): 391 to 1,264 s each on 16 vCPUs (AMD EPYC, Intel Xeon).", "r²SCAN+rVV10 relaxations from both sides of the highest top, in VASP, 5 runs (133 atoms): 1,057 to 1,639 s each on 16 vCPUs (AMD EPYC, Intel Xeon).", "single points in r²SCAN+rVV10, in VASP, 10 runs (132 atoms): 181 to 304 s each on 16 vCPUs (AMD EPYC, Intel Xeon).", "r²SCAN+rVV10 vibrations of the gas in the held film, in VASP, 10 runs (133 atoms): 299 to 554 s each on 16 vCPUs (AMD EPYC, Intel Xeon)."]}